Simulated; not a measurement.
{"formula": "EuO", "space_group": "Fm-3m", "property": "relaxed structure and ground state", "method": {"name": "BEEF-vdW", "program": "VASP 6.6.1", "in_general": "The crystal is relaxed with density functional theory in VASP, a plane-wave PAW code, using BEEF-vdW, a nonlocal van der Waals functional that was trained on molecules, solids and surfaces, with spin. DFT starts from a learned potential's guess (PET-MAD or PET-OMat) where that lies near the starting structure, and from the starting structure too where the guess goes far. A few collinear magnetic orders are tried wherever a moment survives, and the relaxation keeps the starting symmetry unless such an order lowers it. All this is at 0 K, for perfectly ordered crystals, without zero-point energy, spin–orbit coupling or a Hubbard U. VASP gives the energies, forces and stresses, and our own optimiser moves the atoms and the cell, with the stress corrected for the finite cutoff.", "caveats": ["The ground state's runs didn't search the filling of the open d or f shell, so a state of lower energy, perhaps with a gap, may have been missed."]}, "notes": ["Eu's 4f electrons are in the valence. Functionals often place such levels poorly, and we haven't tested BEEF-vdW on them."], "values": {"volume_Å3_per_atom": 16.9, "density_g_per_cm3": 8.25, "formation_energy_eV_per_atom": -2.805, "band_gap_eV": 0.0, "magnetic_order": "ferromagnetic", "net_spin_moment_μB_per_formula_unit": 7.0, "largest_atomic_spin_moment_μB": 6.68}, "structure": {"cell": {"a": 5.132}, "sites": [["Eu", "4a", 0, 0, 0], ["O", "4b", 0.5, 0.5, 0.5]], "relaxed_in": "BEEF-vdW", "starting_structure": "a measured one from the Crystallography Open Database", "before_relaxation": {"space_group": "Fm-3m", "cell": {"a": 5.144}, "sites": [["Eu", "4a", 0, 0, 0], ["O", "4b", 0.5, 0.5, 0.5]]}}, "measured": ["Measured at an unlisted temperature: a = 5.144 Å (Wyckoff, Crystal Structures, volume 1, 1963; COD 9008633). The relaxed volume is 0.7% smaller."], "notes_on_the_results": {"notes": ["Relaxed EuO: space group Fm-3m, 2 atoms in the primitive cell, 16.90 Å³ per atom, 8.25 g/cm³", "Neighbours: Eu has 6 O at 2.57 Å [EuO₆ octahedron]. O has 6 Eu at 2.57 Å. The shortest Eu–Eu distance is 3.63 Å.", "Formation energy: −2.805 eV per atom, from distorted bcc Eu (space group Cmme, antiferromagnetic in BEEF-vdW) and O₂ molecules.", "Magnetism: ferromagnetic, with a net moment of 7.00 μB per formula unit (μ₀M = 2.414 T). The pairs that O bridges at over 140° are Eu–O–Eu at 5.13 Å (180°). The moments within atomic spheres, whose radii are about 0.4 of each atom's shortest bond and so grow with it, are Eu 6.68, O −0.09 μB.", "This is the lowest state found from five collinear starts. On the structure relaxed from parallel spins, rougher runs with fewer k-points give the states these energies in meV per Eu, by the share of Eu–Eu pairs that are opposed: parallel, 0; 1/4 at 3.63 Å and half at 5.13 Å, +31; 2/3 at 3.63 Å and none at 5.13 Å, +56; half at 3.63 Å and all at 5.13 Å, +62. With each relaxed and with the full k-points, the best other state of short period lies 56 meV per Eu higher. An order that turns over less often, as with two layers up and two down, or unevenly, as with one spin in four, lies closer to parallel spins, at +29 meV per Eu with the full k-points, but isn't counted as the best other state. The list leaves out further states, from +65 up.", "Band gap (BEEF-vdW): none, so it is a metal. The density of states at the Fermi level, averaged over about 0.1 eV, is 0.36 per eV per atom. Its spin polarisation is 100%, in favour of the majority spin. It is a half-metal: the minority spin has a gap of 3.75 eV, with the Fermi level 3.63 eV above the gap's lower edge."]}, "run_times": {"this_calculation": ["VASP, BEEF-vdW single point, 9 runs (spin-polarised): from 19 s (2 atoms, 5×5×5 k-mesh, light settings) to 3.9 min (8 atoms, 432 k-points) on 16 vCPUs (AMD EPYC), summing to 12 min.", "The learned potential PET-OMat, finite-difference Hessian to precondition DFT's relaxation, 4 runs: from 9 s (2 atoms) to 11 s (4 atoms) on 4 vCPUs (AMD EPYC), summing to 41 s.", "VASP, BEEF-vdW relaxation, 4 runs (spin-polarised): from 85 s (2 atoms, 11×11×11 k-mesh, 3 steps) to 8.8 min (4 atoms, 1,694 k-points, 4 steps) on 16 vCPUs (AMD EPYC), summing to 17 min.", "VASP, BEEF-vdW single point with band energies (2 atoms, 15×15×15 k-mesh, bands at 149 k-points, spin-polarised): 71 s on 16 vCPUs (AMD EPYC).", "Together these used 8.2 vCPU-hours."]}}